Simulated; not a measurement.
{"title": "Selective deposition: the packing of a layer of nPrCOOH [butanoic acid] on bare Ru(0001)", "series": [{"series": "Selective deposition: a layer of nPrCOOH [butanoic acid] on each surface", "what_changes": "the surface"}, {"series": "Selective deposition: a layer of each inhibitor on bare Ru(0001)", "what_changes": "the inhibitor"}], "layer": "a layer of C₄H₇O₂ from nPrCOOH, held by O–Ru bonds", "equation": "nPrCOOH → C₄H₇O₂* + ½ H₂", "notation": "A star marks what is bound to the surface.", "method": {"slab": "The slab was cut from the bulk crystal, with 4 atomic layers. The lowest 2 are held at the bulk's places. Its pattern was then repeated in a wider cell. For this record DFT relaxed all but the 50 held atoms of the slab's 100 (Ru₁₀₀), in a periodic cell of 13.49 by 13.49 Å at 120° (1.57 nm²) that is 25 Å high.", "dft": "Plane-wave PAW DFT, with a cutoff of 540 eV (around which the plane waves fade out), a 2×2 mesh of k-points shifted from Γ by 0.5 and 0.5 of a step, Gaussian smearing of 0.2 eV and a dipole correction. Each gas is one molecule in a box, at the same cutoff. Structures were converged on r²SCAN+rVV10's own forces, nearly always to 0.04 eV/Å, and to 0.1 unless a doubt says otherwise, by our optimiser, in which a learned potential only chooses the next point. Each energy is then a single point with a search for lower electronic states, magnetic ones included. The values in optB88-vdW, rev-vdW-DF2 and RPBE are such single points on r²SCAN+rVV10's structures, and not those methods' own minima or saddles. RPBE has no dispersion term, so can put a state that dispersion binds, as it does a large adsorbed molecule, far too high.", "form": "Its form is the product of a first reaction on the clean face: scission of its O–H bond. Our rule on r²SCAN+rVV10's rates picked it as the likeliest to last, of the forms that were calculated. The hydrogen that it leaves on the face is taken to go as H₂, with no barrier calculated. The fragment may well go on to lose more, which this layer leaves out.", "search": "Molecules were added one at a time, from 1077 starts in all, which the potential PET-MAD (PET-MAD-S 1.6, learned from r²SCAN without spin), with D3(BJ) added, relaxed and ranked. The molecules could change their sites, and evenly spaced starts were tried too. The best were also annealed from 450 K with a second learned potential. At each listed coverage DFT took a few steps from the best few of each search, and relaxed the lowest. A lower packing may exist.", "lower_forms": "In r²SCAN+rVV10, a start from the packing of an inhibitor with other tails found the cell with 3 molecules 0.11 eV lower, the cell with 6 molecules 0.28 eV lower, the cell with 7 molecules 0.20 eV lower and the cell with 8 molecules 0.11 eV lower. DFT relaxed each such form, in which molecules or protons have moved, and perhaps some of the face's own atoms and bonds. The energies below are the lowest forms', but the structures, their other properties and the run times are the first search's."}, "known_errors": ["This method's transition states missed our check against measurements: r²SCAN+rVV10 put 18 of 19, mostly of small molecules on silicon and metals, lower against the gas than experiments do, and was off by 0.38 eV on average (76% of their mean size, or 3.7 decades in a rate at 250 °C), and rev-vdW-DF2 by 0.30 eV (59%). A second check judged r²SCAN+rVV10's mean errors by pass marks that we fixed beforehand. Its measurements are mostly of small molecules, and its desorptions mostly of weakly bound ones, near 200 K. The 55 free-energy barriers to desorption from metals were 22% off, mostly too high, which passes, but is no better than guessing one value for all (rev-vdW-DF2 was 30% off, mostly too low, and misses). Without Au and Ag r²SCAN+rVV10's error is 32%, which would miss. The 31 on bare oxides and graphite were 18% off, which passes (rev-vdW-DF2 was 29% off, and misses). The 20 prefactors of desorption were 1.5 decades off, mostly too high, which only just passes, but is no better than guessing one value for all. The 16 free-energy barriers to a first reaction on metals were 26% off, mostly too low, which misses (rev-vdW-DF2 was 26% off, mostly too low, and misses). The 14 free-energy barriers to a layer's decomposition on metals were 51% off, mostly too high, which misses, and is no better than guessing one value for all (rev-vdW-DF2 was 50% off, and misses). The worst was four times too high, in a perfect layer that left its fragments no free site, and 3 more layers gave no value. The 10 chances that a precursor reacts at a collision were 4.2 decades off, too high in 8, which misses, and is no better than guessing one value for all (rev-vdW-DF2 was 4.0 decades off, too high in 8, and misses). About half of those references are our estimates from the dose that saturates a face, whereas the calculation is for its best site. The 12 chances that H₂ or CH₄ reacts at a collision with a metal were 1.6 decades off, too high in 12, which passes (rev-vdW-DF2 was 1.0 decades off, too high in 10, and passes). The 43 full layers' densities were 27% off, which misses. On metals the outcome was right for 42 of 43 molecules that react on heating, and 18 of 27 that leave whole, which misses. Another 5 of its slowest cases hadn't ended. No rate was checked for a precursor of Mo, Ru or Hf, on a native oxide, or for any precursor on a layer.", "Of 30 random early layers that were searched again, twice as hard and from another seed, 28 (nine on conductors) were compared in r²SCAN+rVV10, as the other two had since been given another form. The full layer's count changed in 10 (36%), by one molecule in seven and by two in three, so its density is rough. At the same coverage the mean energy of adding moved by 0.05 eV on average (4% of its mean size), either way. The first molecule's moved by over 0.1 eV in five, and by 0.69 eV (32%) at most.", "Every molecule takes one form, that of the first on the clean face, and counts only if it lies about as close to the face as that. Later reactions, such as further bonds to the face or cross-links, are left out, as are the barriers to adding each molecule. The cell holds a whole number of molecules, so the density comes in steps of 0.63 per nm². A real layer has disorder and gaps that so small a cell can't show.", "Energies are electronic ones, extrapolated to no smearing, with no zero-point, thermal or entropy terms and no spin–orbit coupling. They hold for this slab and coverage, and the slab's size wasn't varied for this case.", "These are calculated steps on ideal slabs, and no forecast of whether or where a film grows, even where the methods agree. A rule that we built on such steps called 22 of 50 published cases of selective deposition rightly (44%), where always saying “no selectivity” gets 25."], "coverages": {"about": "An energy of adding is the equation's, for each molecule that was added since the row before, and is negative where that is favourable. Heights are those of each molecule's top atom above the clean face's four highest heavy atoms. The hidden share and the widest opening (a circle's diameter) are of the molecules' van der Waals spheres, seen from straight above. The spacing is the mean distance to the nearest molecule's foot. Charges are Bader's, for each molecule's largest fragment. All but the energies are r²SCAN+rVV10's.", "in_order": [{"molecules": 0, "per_nm2": 0.0, "dipole_e_Å": 0.04, "work_function_eV": 5.14}, {"molecules": 1, "per_nm2": 0.6, "energy_of_adding_eV": {"r²SCAN+rVV10": -1.7, "rev-vdW-DF2": -1.46, "optB88-vdW": -1.58, "RPBE": -0.41}, "bonds_to_the_face": {"O–Ru": {"for_each_molecule": 2.0, "mean_Å": 2.08}}, "heights_Å": [5.5], "spacing_Å": 13.5, "hidden_share": 0.17, "widest_opening_Å": 9.6, "charge_e": -0.6, "dipole_e_Å": 0.49, "work_function_eV": 4.62}, {"molecules": 2, "per_nm2": 1.3, "bonds_to_the_face": {"O–Ru": {"for_each_molecule": 2.0, "mean_Å": 2.08}}, "heights_Å": [5.5, 5.5], "spacing_Å": 3.7, "hidden_share": 0.34, "widest_opening_Å": 7.5, "charge_e": -0.6, "dipole_e_Å": 0.79, "work_function_eV": 4.26}, {"molecules": 3, "per_nm2": 1.9, "bonds_to_the_face": {"O–Ru": {"for_each_molecule": 2.0, "mean_Å": 2.08}}, "heights_Å": [5.5, 5.5, 5.8], "spacing_Å": 4.1, "hidden_share": 0.48, "widest_opening_Å": 6.8, "charge_e": -0.6, "dipole_e_Å": 0.96, "work_function_eV": 4.06}, {"molecules": 4, "per_nm2": 2.5, "bonds_to_the_face": {"O–Ru": {"for_each_molecule": 2.0, "mean_Å": 2.08}}, "heights_Å": [5.4, 5.6, 5.7, 5.8], "spacing_Å": 4.0, "hidden_share": 0.65, "widest_opening_Å": 4.8, "charge_e": -0.6, "dipole_e_Å": 1.14, "work_function_eV": 3.84}, {"molecules": 6, "per_nm2": 3.8, "bonds_to_the_face": {"O–Ru": {"for_each_molecule": 2.0, "mean_Å": 2.09}}, "heights_Å": [4.8, 5.1, 5.3, 5.6, 5.7, 6.5], "spacing_Å": 3.6, "hidden_share": 0.93, "widest_opening_Å": 1.4, "charge_e": -0.61, "dipole_e_Å": 1.34, "work_function_eV": 3.58}, {"molecules": 7, "per_nm2": 4.4, "bonds_to_the_face": {"O–Ru": {"for_each_molecule": 2.0, "mean_Å": 2.09}}, "heights_Å": [5.4, 6.1, 6.3, 6.5, 6.7, 6.7, 6.8], "spacing_Å": 3.5, "hidden_share": 0.93, "widest_opening_Å": 1.7, "charge_e": -0.59, "dipole_e_Å": 1.36, "work_function_eV": 3.55}, {"molecules": 8, "per_nm2": 5.1, "bonds_to_the_face": {"O–Ru": {"for_each_molecule": 2.0, "mean_Å": 2.09}}, "heights_Å": [6.0, 6.2, 6.3, 6.4, 6.6, 6.7, 6.7, 6.8], "spacing_Å": 3.5, "hidden_share": 0.98, "widest_opening_Å": 0.3, "charge_e": -0.6, "dipole_e_Å": 1.42, "work_function_eV": 3.46}, {"molecules": 9, "per_nm2": 5.7, "bonds_to_the_face": {"O–Ru": {"for_each_molecule": 2.0, "mean_Å": 2.1}}, "heights_Å": [6.5, 6.6, 6.6, 6.6, 6.8, 6.8, 6.9, 6.9, 6.9], "spacing_Å": 3.8, "hidden_share": 0.99, "widest_opening_Å": 0.4, "charge_e": -0.6, "dipole_e_Å": 1.48, "work_function_eV": 3.37}, {"molecules": 10, "per_nm2": 6.3, "is": "the full layer", "bonds_to_the_face": {"O–Ru": {"for_each_molecule": 2.0, "mean_Å": 2.09}}, "heights_Å": [6.5, 6.5, 6.5, 6.5, 6.5, 6.6, 6.7, 6.7, 6.7, 6.7], "spacing_Å": 3.6, "hidden_share": 1.0, "widest_opening_Å": 0.0, "charge_e": -0.59, "dipole_e_Å": 1.53, "work_function_eV": 3.31}, {"molecules": 11, "per_nm2": 7.0, "is": "one more than the full layer", "bonds_to_the_face": {"O–Ru": {"for_each_molecule": 2.0, "mean_Å": 2.09}}, "heights_Å": [6.5, 6.6, 7.0, 7.1, 7.2, 7.3, 7.3, 7.3, 7.4, 7.4, 7.4], "spacing_Å": 3.2, "hidden_share": 1.0, "widest_opening_Å": 0.0, "charge_e": -0.58, "dipole_e_Å": 1.61, "work_function_eV": 3.22}]}, "full_layer": {"criterion": "By our own criterion the layer is full once further molecules would each gain over 1.3 eV less than the first, on average. That is, roughly and within bounds of our own, how much more weakly a molecule could bind and still be taken up and stay at 200 °C.", "molecules": 10, "per_nm2": 6.3, "count_by_each_method_among_the_listed_coverages": {"r²SCAN+rVV10": 10, "rev-vdW-DF2": 10, "optB88-vdW": 10, "RPBE": 9}}, "values": [{"quantity": "the energy of adding the first molecule", "eV": {"r²SCAN+rVV10": -1.7, "rev-vdW-DF2": -1.46, "optB88-vdW": -1.58, "RPBE": -0.41}, "agreement": "The slab's 3 methods with dispersion agree on the sign, and span 0.24 eV, or 14% of r²SCAN+rVV10's value. RPBE, without dispersion, has the same sign as r²SCAN+rVV10."}, {"quantity": "the mean energy of adding a molecule, up to the full layer", "eV": {"r²SCAN+rVV10": -1.76, "rev-vdW-DF2": -1.45, "optB88-vdW": -1.65, "RPBE": 0.2}, "agreement": "The slab's 3 methods with dispersion agree on the sign, and span 0.31 eV, or 18% of r²SCAN+rVV10's value. RPBE, without dispersion, has the opposite sign to r²SCAN+rVV10."}], "notes": ["On a 3×3 mesh of k-points, r²SCAN+rVV10 moves the first molecule's energy by +0.01 eV (0%).", "On a 3×3 mesh of k-points, r²SCAN+rVV10 moves the full layer's mean energy by +0.00 eV (0%)."], "structure": {"about": "The full layer as r²SCAN+rVV10 relaxed it, in Å, without the hydrogens on carbon. The vacuum lies along +z.", "cell_in_the_plane": [[13.49, 0.0], [-6.74, 11.68]], "molecules": ["C -2.62 7.46 18.23; C -2.71 7.19 16.74; C -2.70 5.70 16.44; C -2.70 5.50 14.95; O -1.58 5.61 14.37; O -3.80 5.31 14.38", "C 0.62 1.18 18.52; C 0.66 1.16 17.00; C 0.61 -0.25 16.46; C 0.65 -0.33 14.95; O 1.28 0.59 14.36; O 0.08 -1.31 14.40", "C 0.60 5.85 18.53; C 0.66 5.83 17.01; C 0.61 4.42 16.46; C 0.65 4.34 14.95; O 1.28 5.26 14.36; O 0.08 3.36 14.40", "C 4.14 0.45 18.24; C 4.04 0.19 16.74; C 4.04 -1.31 16.44; C 4.05 -1.51 14.95; O 5.16 -1.40 14.37; O 2.94 -1.69 14.38", "C 4.12 5.12 18.23; C 4.03 4.86 16.74; C 4.04 3.36 16.44; C 4.05 3.16 14.95; O 5.16 3.27 14.37; O 2.94 2.98 14.38", "C 0.60 10.51 18.53; C 0.66 10.50 17.01; C 0.61 9.09 16.46; C 0.65 9.01 14.95; O 1.28 9.93 14.36; O 0.08 8.03 14.40", "C 7.34 3.51 18.53; C 7.40 3.50 17.01; C 7.35 2.08 16.46; C 7.39 2.00 14.95; O 8.02 2.92 14.36; O 6.82 1.02 14.40", "C 4.12 9.79 18.23; C 4.04 9.53 16.74; C 4.04 8.03 16.44; C 4.05 7.83 14.95; O 5.16 7.94 14.37; O 2.94 7.65 14.38", "C -2.62 2.78 18.24; C -2.71 2.52 16.74; C -2.70 1.03 16.44; C -2.70 0.83 14.95; O -1.58 0.94 14.37; O -3.81 0.64 14.38", "C -6.14 8.18 18.53; C -6.08 8.17 17.01; C -6.13 6.75 16.46; C -6.09 6.67 14.95; O -5.46 7.60 14.36; O -6.66 5.69 14.40"], "atoms_of_the_face_that_they_are_bonded_to": "Ru 12.11 0.80 12.29; Ru 9.46 0.77 12.30; Ru 6.75 0.79 12.32; Ru 1.35 0.76 12.30; Ru 8.09 3.10 12.30; Ru 5.37 3.13 12.29; Ru 2.72 3.10 12.30; Ru 0.01 3.13 12.32; Ru 9.46 5.44 12.30; Ru 6.75 5.47 12.32; Ru 1.35 5.43 12.30; Ru -1.38 5.47 12.29; Ru 8.09 7.77 12.30; Ru 5.37 7.80 12.29; Ru 2.72 7.77 12.30; Ru 0.01 7.80 12.32; Ru 6.75 10.14 12.32; Ru 1.35 10.10 12.30; Ru -1.38 10.14 12.29; Ru -4.02 10.11 12.30"}, "run_times": ["search for a layer's packing with the learned potential PET-MAD and D3(BJ), 12 runs (113 to 256 atoms): 328 to 2,052 s each on 32 vCPUs (AMD EPYC).", "r²SCAN+rVV10 relaxation, with the learned potential PET-MAD choosing the steps, 3 runs (100 to 217 atoms): 81 to 254 s each on 16 vCPUs (AMD EPYC, Intel Xeon).", "r²SCAN+rVV10 single point, with a search for lower electronic states, 13 runs (100 to 243 atoms): 1,275 to 4,487 s each on 16 vCPUs (AMD EPYC, Intel Xeon).", "anneals by molecular dynamics, and relaxations with a learned potential, and not DFT, 10 runs (113 to 243 atoms): 155 to 245 s each on one shared H100.", "r²SCAN+rVV10 start of a relaxation, with the learned potential PET-MAD choosing the steps, 50 runs (113 to 243 atoms): 137 to 1,377 s each on 16 vCPUs (AMD EPYC, Intel Xeon).", "r²SCAN+rVV10 relaxation of a molecule in the DFT code, with the learned potential PET-MAD choosing the steps, 2 runs (2 to 14 atoms): 11 to 38 s each on 8 vCPUs (AMD EPYC, Intel Xeon).", "r²SCAN+rVV10 single point of a molecule in the DFT code, with a search for lower electronic states, 2 runs (2 to 14 atoms): 20 to 39 s each on 8 vCPUs (AMD EPYC, Intel Xeon).", "search for a layer's weakest molecule with the learned potential PET-MAD and D3(BJ) (230 atoms): 132 s on 16 vCPUs (AMD EPYC).", "rev-vdW-DF2 single point, with a search for lower electronic states, 12 runs (100 to 243 atoms): 713 to 3,873 s each on 16 vCPUs (AMD EPYC, Intel Xeon).", "optB88-vdW single point, with a search for lower electronic states, 12 runs (100 to 243 atoms): 626 to 3,136 s each on 16 vCPUs (AMD EPYC, Intel Xeon).", "RPBE single point, with a search for lower electronic states, 12 runs (100 to 243 atoms): 653 to 2,634 s each on 16 vCPUs (AMD EPYC, Intel Xeon).", "rev-vdW-DF2 single point of a molecule in the DFT code, with a search for lower electronic states, 2 runs (2 to 14 atoms): 18 to 67 s each on 8 vCPUs (AMD EPYC, Intel Xeon).", "optB88-vdW single point of a molecule in the DFT code, with a search for lower electronic states, 2 runs (2 to 14 atoms): 16 to 69 s each on 8 vCPUs (AMD EPYC, Intel Xeon).", "RPBE single point of a molecule in the DFT code, with a search for lower electronic states, 2 runs (2 to 14 atoms): 9 to 42 s each on 8 vCPUs (AMD EPYC, Intel Xeon).", "r²SCAN+rVV10 single point, with a search for lower electronic states, 3 runs (100 to 230 atoms): 834 to 2,629 s each on 32 vCPUs (AMD EPYC, Intel Xeon)."]}